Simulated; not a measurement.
{"formula": "SrIr2As2", "space_group": "I4/mmm", "property": "phonon-limited electrical resistivity", "method": {"name": "An attempt at harmonic phonons and their coupling to the electrons by linear response in r²SCAN, without spin–orbit coupling", "program": "dft", "known_error": "In our tests, several metals that have been made had an imaginary phonon in PBEsol, and of the 48 that didn't, three had one in r²SCAN."}, "values": {"resistivity_300K_microohm_cm": null}, "structure": {"cell": {"a": 4.056, "c": 12.282}, "sites": [["Sr", "2a", 0, 0, 0], ["Ir", "4d", 0, 0.5, 0.25], ["As", "4e", 0, 0, 0.3634]], "relaxed_in": "r²SCAN", "starting_structure": "a calculated one from the Materials Cloud three-dimensional crystals database, as copied in the data set Massive Atomic Diversity"}, "ground_state": {"method": "r²SCAN", "program": "dft", "energy_above_hull_meV_per_atom": 29, "magnetic_order": "none"}, "notes_on_the_results": {"notes": ["No value is given. In r²SCAN it has an imaginary harmonic phonon, of 3.1i meV at q = (0.4, 0.4, 0) in the reciprocal axes of the cell that is given. The crystal may distort, or be held by its atoms' own motion, or the functional may be wrong. A mode this small can also come from too few k-points. In that phonon, Ir has 63% of the atoms' mean square displacement and As 37%. That displacement is 66% along c and 34% in the plane of a and b. Of the mean square motion between Ir and its nearest neighbours (As), 1% is along the bonds and the rest across them. There were 3 runs, in which the phonons' mesh, the k-points and the Fermi surface's mesh stood for supercells of the following widths. At 11, 34 and 92 Å, a calculated phonon was imaginary, at 1.5i meV. At 16, 32 and 97 Å, a calculated phonon was imaginary, at 1.3i meV. At 20, 41 and 122 Å, a calculated phonon was imaginary, at 3.1i meV. Spin–orbit coupling is left out, which may matter with Ir.", "The remaining notes are on the crystal's structure and ground state.", "The crystal lies 29 meV per atom above another structure of this formula, one built by analogy with a form of SrIr₂P₂, in space group P3_221."]}, "run_times": {"this_property": ["r²SCAN single point, 2 runs (5 atoms): 5 s (100 k-points) and 10 s (864 k-points) on 4 vCPUs (AMD EPYC).", "r²SCAN relaxation (5 atoms, 400 k-points, 4 steps): 11 s on 4 vCPUs (AMD EPYC).", "r²SCAN DFPT electron–phonon coupling with its ground state, Boltzmann resistivity and Eliashberg equations, completed despite an imaginary phonon, 2 runs (5 atoms): 13 min (256 k-points, 32-point q-mesh, 6,912-point fine k- and q-mesh) and 18 min (432 k-points, 16-point q-mesh, 8,192-point fine k- and q-mesh) on 60 vCPUs (AMD EPYC).", "r²SCAN DFPT electron–phonon coupling with its ground state, Boltzmann resistivity and Eliashberg equations, stopped early after an imaginary phonon (5 atoms, 600 k-points, 75-point q-mesh): 3.2 min on 60 vCPUs (Intel Xeon).", "Together these used 34 vCPU-hours."]}}